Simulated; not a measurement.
{"material": "amorphous SiO₂/largely crystalline HfO₂ with an oxide layer of Ho, at 10.9×10¹⁴ cations/cm²", "family": "thinner and thicker dipole layers between amorphous silica and largely crystalline hafnia", "design": {"dopant": "Ho", "codopant": null, "share": 50, "cations": 12}, "added_cations_1e14_per_cm2": {"Ho": 10.88}, "method": "Learned potentials made this structure. NEP89 quenched the two films, and PET-MAD relaxed them, and then, with every mass set to 25 u, melted the middle of the stack at 5000 K, held it at 3200 K for 4.5 ps, cooled it to 1400 K in 9 ps and then to 100 K, and relaxed it. r²SCAN in our DFT code at 500 eV (PAW, Γ point, dipole correction) then relaxed it for up to 12 steps, towards 0.12 eV/Å. Atoms tagged 0 stayed where the potentials put them, and those tagged 2 moved as one body. The undoped stacks' and crystalline oxides' values were calculated beforehand in our DFT code, with the same PAW files. A threshold shift is the vacuum step of a blank, which is the same stack with a layer of HfO₂, less this stack's. The learned potential is poor for open 4f shells, so it melted Y in place of Ho, and only the DFT relaxation tells the two apart. There Ho is trivalent, with its 4f electrons held in the core, so their levels are left out of the gap. The blank's layer has as many cations as this one. What HSE06 adds to the blank is taken from a blank with eight. No cell was tested for whether bonds still join the silica to the hafnia.", "check_against_measurements": "At this dose the method failed its check. With La, Al and Y, mean shifts from the blank were 0.37 V off, where predicting no shift gives 0.29, though the three came out in the measured order. From the stack with no layer, which wasn't the check's zero, they were 0.20 V off. The measured values were interpolated or scaled from other doses, and the other elements and quantities are unchecked at this one. No measured shift was compared for Ho.", "limits": "There is no silicon channel, gate metal or fixed charge, and the layer was put at the interface by hand. The potentials have no explicit long-range electrostatics. PET-MAD's energies favour large dipoles more than r²SCAN's do, so it probably exaggerates differences between layers. The slab's free faces can set its gap. The melt's height is fixed by an assumed volume for each oxide, which the added thickness mostly repeats.", "note": "This is one small glass. Its step scatters from glass to glass by 0.6 to 1.2 V, depending on the layer, so only the mean of many is a prediction. A state's shares are as our DFT code divides it among the atoms, and another division would give other shares.", "caution": "Some of these results are doubtful; see the notes after them.", "zero_of_the_shifts": "The blank only adds HfO₂ to HfO₂, which should shift nothing, yet its vacuum step lies 0.41 ± 0.05 V from that of the stack with no layer, for an unknown cause. So the zero of these shifts is unsure by about that much, and those from the blank were mostly more negative than the measured ones.", "threshold_shift_of_all_cells_V": {"mean": -0.715, "standard_error": 0.075, "cells": 128, "mean_from_the_stack_with_no_layer": -0.305}, "r2SCAN": {"vacuum_step_hafnia_less_silica_eV": -0.002, "slab_gap_eV": 4.102, "highest_filled_state_shares": {"O": 0.95, "Si": 0.0, "Hf": 0.04, "Ho": 0.01}, "lowest_empty_state_shares": {"O": 0.71, "Si": 0.21, "Hf": 0.01, "Ho": 0.07}, "threshold_shift_V": -1.838, "largest_force_left_eV_per_angstrom": 0.096, "dopants": {"Ho": {"effective_coordination_number": 5.0, "oxygen_bond_angstrom": 2.238, "share_of_its_oxygens_on_Si": 0.38, "share_of_its_oxygens_on_Hf": 0.56}}, "Si_O_Si_bridges": 39, "oxygens_on_one_Si": 17, "O_O_bonds": 0}, "structure_from_the_learned_potentials": {"cell_angstrom": [10.5, 10.5, 31.0], "elements": "O O O O O Si Si O O O O O O O Si O O Si O O O Si Si Si Si O O Si O O O Si O Si O O O O O O O Si O O O Si O Si O O Si Si O O Si O Si O O Si Si O O O Si O Si O O Si O Si O O O O Hf Hf O Hf Hf O O O O O O O O Hf O O Hf Hf O Hf O Hf Hf O O O Hf O Hf Hf O Hf O Hf O O O O Hf O Hf Hf O Hf O Hf O Hf O O O O O O O O O O O O O O O Hf Hf Hf O O O Ho Ho O Ho O O Ho Ho O O O O Ho O O Ho O Ho O O O O Ho O O O Ho Ho Ho", "tags": "000100001100000111100001011101001111100100100110101111101101001110011110211212212211111222212122211111211222112122121222111211122212112221212112111111111111111111111111111111", "positions_angstrom": [[8.595, 2.858, 5.418], [7.49, 2.323, 7.728], [4.572, 2.184, 8.013], [5.743, 7.038, 12.498], [8.938, 7.068, 8.67], [7.246, 3.088, 6.319], [4.482, 1.883, 6.424], [7.182, 4.684, 6.602], [7.532, 3.986, 12.24], [6.293, 2.039, 10.224], [0.291, 10.341, 8.083], [3.583, 8.041, 5.966], [9.866, 8.601, 6.376], [5.073, 6.066, 6.53], [10.054, 2.414, 6.02], [10.091, 4.445, 11.927], [1.696, 6.072, 12.663], [4.919, 1.684, 9.52], [3.32, 8.346, 14.051], [5.875, 2.416, 5.739], [7.478, 7.368, 6.568], [3.532, 6.531, 6.57], [8.811, 2.454, 8.65], [5.533, 8.217, 11.42], [6.568, 6.095, 7.105], [8.76, 3.649, 9.761], [4.809, 0.06, 9.613], [6.587, 8.109, 16.575], [2.935, 6.519, 8.091], [3.503, 4.855, 10.125], [10.207, 0.818, 5.682], [3.209, 9.513, 6.554], [4.822, 3.868, 12.309], [2.747, 6.075, 16.944], [2.083, 3.581, 11.979], [6.616, 1.841, 13.193], [8.872, 1.107, 9.578], [2.65, 5.409, 5.757], [6.499, 6.269, 8.726], [3.69, 2.275, 10.409], [4.184, 0.282, 6.178], [2.167, 3.931, 6.298], [1.099, 5.452, 10.058], [8.343, 9.506, 8.195], [10.048, 2.59, 7.63], [7.648, 6.899, 9.703], [5.629, 0.744, 19.785], [9.527, 10.202, 9.092], [8.236, 5.994, 10.887], [0.786, 3.398, 5.594], [3.649, 3.646, 11.212], [1.677, 1.962, 12.864], [10.09, 9.615, 10.465], [4.254, 8.171, 10.397], [1.086, 5.025, 11.665], [2.064, 4.099, 7.932], [3.591, 9.488, 9.684], [5.51, 9.66, 12.173], [1.741, 9.798, 5.958], [8.64, 4.446, 11.177], [8.673, 8.107, 7.4], [3.147, 9.31, 8.156], [1.977, 6.354, 15.524], [2.276, 10.003, 10.431], [0.928, 10.166, 11.308], [3.262, 2.797, 5.893], [2.335, 5.307, 9.003], [6.964, 8.197, 10.476], [0.959, 9.301, 12.589], [6.249, 3.44, 13.115], [1.807, 4.866, 17.588], [0.245, 10.005, 6.492], [3.967, 2.74, 25.515], [7.974, 9.822, 21.176], [2.596, 7.112, 18.174], [1.525, 2.739, 25.576], [9.03, 1.01, 21.491], [2.675, 4.489, 25.15], [9.175, 7.988, 23.561], [9.792, 8.896, 17.059], [0.086, 6.238, 24.051], [9.216, 9.744, 25.512], [7.726, 2.529, 21.481], [5.159, 8.029, 19.852], [4.19, 2.925, 17.432], [9.85, 1.203, 19.706], [2.856, 1.366, 19.642], [9.215, 2.743, 25.514], [6.774, 2.741, 25.568], [2.674, 0.988, 25.149], [6.455, 0.991, 23.75], [5.106, 6.235, 21.979], [7.921, 4.49, 25.143], [3.971, 4.704, 21.32], [1.525, 9.737, 25.574], [0.088, 2.74, 24.045], [9.177, 0.997, 23.558], [1.034, 0.778, 16.023], [2.523, 3.049, 18.466], [7.824, 7.344, 20.423], [0.314, 7.912, 19.975], [10.444, 9.866, 21.884], [2.674, 7.987, 25.151], [6.108, 4.169, 14.564], [4.051, 7.995, 21.419], [5.336, 6.241, 24.041], [6.45, 4.491, 23.752], [7.921, 7.99, 25.143], [6.835, 2.475, 18.032], [4.143, 0.745, 21.237], [3.927, 0.991, 23.564], [0.966, 2.331, 17.422], [6.774, 6.241, 25.567], [3.968, 9.743, 25.521], [9.37, 8.075, 21.418], [3.926, 7.995, 23.564], [6.771, 9.104, 19.685], [7.924, 0.991, 25.141], [1.203, 0.99, 23.76], [0.09, 9.738, 24.045], [2.684, 6.492, 21.104], [9.278, 4.328, 21.356], [5.116, 4.396, 19.72], [5.337, 2.74, 24.042], [8.4, 8.926, 18.47], [10.35, 2.761, 21.923], [10.063, 6.181, 21.957], [1.201, 4.491, 23.764], [1.527, 6.238, 25.582], [3.97, 6.241, 25.518], [2.845, 9.649, 21.087], [6.775, 9.741, 25.569], [8.716, 4.426, 16.95], [5.244, 9.705, 21.964], [9.172, 4.496, 23.559], [3.923, 4.494, 23.561], [9.216, 6.24, 25.523], [5.773, 0.523, 15.494], [1.203, 7.985, 23.762], [1.418, 6.181, 19.565], [5.336, 9.741, 24.046], [6.369, 2.894, 19.993], [3.006, 0.438, 16.037], [6.452, 7.992, 23.752], [8.115, 9.812, 13.146], [1.126, 7.856, 14.022], [7.124, 0.478, 11.51], [0.773, 10.028, 17.765], [8.505, 6.157, 18.644], [3.132, 1.359, 13.009], [9.314, 1.054, 16.359], [4.876, 0.774, 17.4], [7.802, 0.528, 14.91], [4.838, 2.717, 21.715], [4.246, 5.701, 16.431], [0.26, 9.493, 15.32], [5.923, 9.193, 17.594], [4.287, 6.527, 14.234], [10.275, 4.958, 19.641], [7.969, 8.813, 15.855], [1.111, 10.217, 19.869], [0.923, 2.093, 14.278], [9.197, 2.491, 17.97], [2.384, 4.236, 20.111], [5.889, 7.774, 15.119], [7.872, 4.32, 19.821], [9.599, 6.705, 14.362], [7.792, 7.765, 13.756], [6.865, 6.63, 17.232], [0.765, 1.265, 11.686], [10.142, 6.948, 17.293], [4.166, 10.336, 14.121], [10.358, 5.34, 15.867], [6.01, 4.355, 16.808]]}, "structure_after_r2SCAN": {"cell_angstrom": [10.5, 10.5, 31.0], "elements": "O O O O O Si Si O O O O O O O Si O O Si O O O Si Si Si Si O O Si O O O Si O Si O O O O O O O Si O O O Si O Si O O Si Si O O Si O Si O O Si Si O O O Si O Si O O Si O Si O O O O Hf Hf O Hf Hf O O O O O O O O Hf O O Hf Hf O Hf O Hf Hf O O O Hf O Hf Hf O Hf O Hf O O O O Hf O Hf Hf O Hf O Hf O Hf O O O O O O O O O O O O O O O Hf Hf Hf O O O Ho Ho O Ho O O Ho Ho O O O O Ho O O Ho O Ho O O O O Ho O O O Ho Ho Ho", "tags": "000100001100000111100001011101001111100100100110101111101101001110011110211212212211111222212122211111211222112122121222111211122212112221212112111111111111111111111111111111", "positions_angstrom": [[8.595, 2.858, 5.418], [7.49, 2.323, 7.728], [4.572, 2.184, 8.013], [5.574, 6.824, 12.282], [8.938, 7.068, 8.67], [7.246, 3.088, 6.319], [4.482, 1.883, 6.424], [7.182, 4.684, 6.602], [7.504, 3.919, 12.209], [6.271, 2.044, 10.194], [0.291, 10.341, 8.083], [3.583, 8.041, 5.966], [9.866, 8.601, 6.376], [5.073, 6.066, 6.53], [10.054, 2.414, 6.02], [10.068, 4.435, 11.874], [1.697, 6.118, 12.46], [4.9, 1.683, 9.508], [3.097, 8.17, 13.896], [5.875, 2.416, 5.739], [7.478, 7.368, 6.568], [3.532, 6.531, 6.57], [8.811, 2.454, 8.65], [5.398, 8.079, 11.321], [6.568, 6.095, 7.105], [8.738, 3.67, 9.726], [4.839, 0.04, 9.638], [6.334, 7.872, 16.276], [2.935, 6.519, 8.091], [3.48, 4.84, 10.104], [10.207, 0.818, 5.682], [3.209, 9.513, 6.554], [4.798, 3.802, 12.206], [2.44, 5.834, 16.574], [2.027, 3.611, 11.891], [6.558, 1.694, 13.002], [8.866, 1.099, 9.56], [2.65, 5.409, 5.757], [6.499, 6.269, 8.726], [3.619, 2.246, 10.327], [4.184, 0.282, 6.178], [2.167, 3.931, 6.298], [1.038, 5.451, 9.961], [8.343, 9.506, 8.195], [10.048, 2.59, 7.63], [7.639, 6.894, 9.702], [5.396, 0.497, 19.351], [9.527, 10.202, 9.092], [8.194, 5.984, 10.896], [0.786, 3.398, 5.594], [3.598, 3.598, 11.16], [1.575, 2.015, 12.735], [10.136, 9.6, 10.457], [4.168, 8.086, 10.255], [1.043, 5.021, 11.555], [2.064, 4.099, 7.932], [3.585, 9.485, 9.669], [5.292, 9.492, 12.111], [1.741, 9.798, 5.958], [8.599, 4.421, 11.165], [8.673, 8.107, 7.4], [3.147, 9.31, 8.156], [1.658, 6.257, 15.208], [2.285, 10.033, 10.393], [0.947, 10.261, 11.273], [3.262, 2.797, 5.893], [2.335, 5.307, 9.003], [6.888, 8.175, 10.444], [1.167, 9.62, 12.678], [6.198, 3.293, 13.007], [1.514, 4.571, 17.085], [0.245, 10.005, 6.492], [3.799, 2.472, 25.018], [7.74, 9.528, 20.767], [2.332, 6.796, 17.864], [1.357, 2.471, 25.078], [8.774, 0.723, 21.024], [2.507, 4.22, 24.653], [9.007, 7.72, 23.064], [9.554, 8.6, 16.773], [-0.082, 5.97, 23.554], [9.048, 9.475, 25.014], [7.503, 2.271, 21.057], [4.874, 7.697, 19.381], [3.925, 2.701, 17.034], [9.562, 0.936, 19.247], [2.631, 1.109, 19.21], [9.047, 2.474, 25.017], [6.606, 2.472, 25.071], [2.506, 0.72, 24.652], [6.287, 0.723, 23.253], [4.916, 5.978, 21.486], [7.753, 4.222, 24.645], [3.796, 4.462, 20.844], [1.357, 9.468, 25.077], [-0.08, 2.472, 23.548], [9.009, 0.728, 23.06], [0.702, 0.588, 15.719], [2.255, 2.81, 18.045], [7.575, 7.018, 20.045], [0.077, 7.698, 19.496], [10.233, 9.62, 21.394], [2.506, 7.719, 24.654], [6.011, 3.937, 14.463], [3.783, 7.725, 20.956], [5.168, 5.972, 23.544], [6.282, 4.223, 23.254], [7.753, 7.721, 24.646], [6.561, 2.202, 17.596], [3.922, 0.482, 20.79], [3.759, 0.723, 23.066], [0.655, 2.068, 17.135], [6.606, 5.973, 25.07], [3.8, 9.475, 25.024], [9.141, 7.816, 20.941], [3.758, 7.726, 23.067], [6.476, 8.784, 19.325], [7.756, 0.723, 24.644], [1.035, 0.721, 23.262], [-0.078, 9.47, 23.547], [2.44, 6.21, 20.739], [9.074, 4.032, 20.888], [4.944, 4.153, 19.215], [5.169, 2.472, 23.545], [8.141, 8.587, 18.141], [10.16, 2.484, 21.426], [9.94, 5.91, 21.425], [1.033, 4.223, 23.267], [1.359, 5.97, 25.085], [3.802, 5.972, 25.021], [2.615, 9.403, 20.655], [6.607, 9.473, 25.072], [8.507, 4.265, 16.571], [5.057, 9.416, 21.439], [9.004, 4.228, 23.062], [3.755, 4.226, 23.064], [9.048, 5.971, 25.026], [5.462, 0.257, 15.157], [1.035, 7.716, 23.265], [1.133, 5.92, 19.242], [5.168, 9.473, 23.548], [6.147, 2.61, 19.566], [2.696, 0.259, 15.753], [6.284, 7.723, 23.255], [7.931, 9.615, 12.901], [0.916, 7.804, 13.774], [6.892, 0.28, 11.366], [0.518, 9.786, 17.4], [8.274, 5.876, 18.226], [3.044, 1.461, 12.885], [9.043, 0.961, 15.983], [4.628, 0.579, 17.062], [7.515, 0.29, 14.672], [4.64, 2.472, 21.228], [3.934, 5.474, 16.041], [-0.12, 9.302, 15.017], [5.688, 8.997, 17.258], [4.026, 6.363, 13.954], [10.054, 4.625, 19.172], [7.726, 8.571, 15.566], [0.886, 10.037, 19.468], [0.734, 2.123, 14.09], [8.923, 2.376, 17.61], [2.192, 4.003, 19.657], [5.675, 7.513, 14.823], [7.68, 3.984, 19.316], [9.43, 6.572, 13.981], [7.584, 7.577, 13.522], [6.564, 6.407, 16.971], [0.72, 1.372, 11.475], [9.898, 6.664, 16.92], [3.793, 10.191, 13.89], [10.124, 5.123, 15.449], [5.666, 4.162, 16.614]]}, "notes_on_the_results": {"known_limit": "Where our DFT code holds a lanthanide's 4f shell in the core, it uses pslibrary's PAW files with an added f projector. That projector was set by agreement with VASP, so a repeat in VASP isn't wholly independent. "}, "run_times": ["melt and quench of 2 cells with the learned potential PET-MAD, 64 runs (174 atoms): 2,765 to 5,926 s each on 4 vCPUs (AMD EPYC, Intel Xeon).", "r²SCAN relaxation in our DFT code, 128 runs (174 atoms): 174 to 1,104 s each on 16 vCPUs (AMD EPYC, Intel Xeon).", "HSE06 single point in our DFT code, 4 runs (174 atoms): 585 to 1,023 s each on 16 vCPUs (AMD EPYC, Intel Xeon)."]}